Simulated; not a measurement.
{"formula": "La2HfN2Te2", "space_group": "I4/mmm", "property": "effective masses", "method": {"name": "r²SCAN without spin–orbit coupling or phonons, as the bare bands' conductivity masses, averaged over each edge's carriers at 300 K", "program": "The DFT code and BoltzTraP2 26.3.1", "known_error": "In our tests against HSE06 with spin–orbit coupling, r²SCAN's mean masses were 8% off for the electrons of 12 semiconductors and 13% off for the holes of nine, which were mostly too light."}, "notes": ["A carrier's mass is the harmonic mean over directions.", "The distance to the next band is the least at one k-point, among the states within 0.1 eV of the edge.", "Spin–orbit coupling on its heavy atoms can change the masses markedly.", "Values are capped at 50 mₑ. A heavier mass is only rough, and the interpolation's noise can make it far too light.", "The remaining notes are on the crystal's structure and ground state.", "With spin–orbit coupling a gap in r²SCAN is usually too narrow, so it needn't be nearer the real one than the gap without."], "caution": "The crystal's structure or ground state is in some doubt; see the notes after the results.", "values": {"electron_mass_mₑ": 0.36, "electron_masses_by_direction_mₑ": {"in the ab plane": 0.24, "along c": "over 50"}, "electron_density_of_states_mass_mₑ": 1.1, "effective_density_of_conduction_states_at_300_K_per_cm3": 2.8e+19, "conduction_bottom_at": "Γ", "distance_to_the_next_conduction_band_eV": 0.24, "hole_mass_mₑ": 0.5, "hole_masses_by_direction_mₑ": {"in the ab plane": 0.48, "along c": 0.54}, "hole_density_of_states_mass_mₑ": 0.81, "effective_density_of_valence_states_at_300_K_per_cm3": 1.8e+19, "valence_top_at": "Γ", "distance_to_the_next_valence_band_eV": 0.0}, "structure": {"cell": {"a": 4.319, "c": 17.189}, "sites": [["La", "4e", 0, 0, 0.3997], ["Hf", "2a", 0, 0, 0], ["N", "4c", 0, 0.5, 0], ["Te", "4e", 0, 0, 0.1747]], "relaxed_in": "r²SCAN", "starting_structure": "a calculated one from the Alexandria database"}, "ground_state": {"method": "r²SCAN", "program": "dft", "energy_above_hull_meV_per_atom": 73, "magnetic_order": "none"}, "notes_on_the_results": {"notes": ["Electrons, whose edge lies at Γ: 0.24 mₑ in the ab plane and 3400 along c, with a harmonic mean of 0.36. Their density-of-states mass, with all bands and valleys, is 1.07 mₑ. At the edge's own wavevector, the next band lies 0.51 eV higher. Among the states within 0.1 eV of the edge, that vertical distance falls to about 0.24 eV.", "The remaining notes are on the crystal's structure and ground state.", "Without spin–orbit coupling, a narrow gap in r²SCAN of a compound of Sb, Te, Hg or Tl can be too wide as well as too narrow."]}, "run_times": {"this_property": ["r²SCAN single point with band energies, 3 runs (7 atoms, 147 k-points): from 12 s (bands at 48 k-points) to 19 s (bands at 96 k-points) on 4 vCPUs (AMD EPYC), summing to 45 s.", "r²SCAN single point with band energies, 3 runs (7 atoms, 147 k-points): from 9 s (bands at 244 k-points) to 12 s (bands at 320 k-points) on 16 vCPUs, summing to 31 s.", "BoltzTraP2, band interpolation and Boltzmann transport (7 atoms, 5 bands, 442 irreducible k-points): 21 s on 4 vCPUs (AMD EPYC).", "Together these used 13 vCPU-minutes."]}}